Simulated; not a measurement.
{"formula": "La2CoO4", "space_group": "I4/mmm", "property": "phonon spectrum", "method": {"name": "harmonic phonons by finite displacements in r²SCAN+U", "program": "Our DFT code for the forces and phonopy 4.13 for the interpolation, with our own scripts for the force constants and sums", "known_error": "In our tests of r²SCAN, 11 of 136 crystals with a measured structure had an imaginary mode, and in 7 crystals whose lowest mode was at 20i to 73i cm⁻¹, VASP's lay within 9 cm⁻¹ of it."}, "notes": ["The force constants are from frozen waves at 8 distinct wavevectors, on a superlattice that is at least 10 Å across.", "Its magnetic state has less symmetry than its space group, as has any distortion that comes with it, which can split modes, and where it makes two kinds of one named point, the softer is listed.", "The LO–TO splitting is from Born charges and ε∞ found by perturbation theory in our DFT code with PBEsol+U, on the crystal as relaxed in PBEsol+U, with a U of 3.32 eV on Co, so the longitudinal modes and the highest frequency are less sure than the rest.", "The optical frequencies at Γ are without the shift of the longitudinal modes.", "The zone's boundary is listed only where a wave doubles the cell.", "The dispersion's lines are in the reciprocal axes of the conventional cell, and run from Γ up to the wave that doubles the primitive cell. A point with * is interpolated, which is least sure for the lowest branches, and can make a real mode imaginary. At ζ = 0 the longitudinal modes have their shift for that direction. The moments make some equivalent directions unlike. Each line is only one of those, and its indices don't say which.", "A negative frequency is an imaginary one.", "Wavevectors q are in the reciprocal axes of the conventional cell.", "The remaining notes are on the crystal's structure and ground state.", "A real form can lie above another if it is made at high pressure or temperature. DFT can also misrank two forms, as r²SCAN puts rutile above anatase, and hcp Co above bcc.", "In our tests on oxides, the gap in r²SCAN with a U missed measured ones by 0.5 eV on average, and was about as often too wide as too narrow.", "r²SCAN+U can choose the wrong magnetic order, or give one to a crystal that really has none."], "caution": "Some of these results are doubtful; see the notes after them.", "values": {"has_imaginary_modes": true, "most_imaginary_frequency_cm-1": -123, "most_imaginary_at": "q = (1/2, 1/2, 0)", "highest_frequency_cm-1": 744, "optical_frequencies_at_gamma_cm-1": [43, 43, 82, 83, 158, 185, 185, 217, 217, 234, 235, 235, 293, 294, 431, 495, 674, 674], "highest_longitudinal_frequency_at_gamma_cm-1": 704, "frequencies_at_zone_boundary_cm-1": {"q = (1/2, 1/2, 0)": [-123, 25, 48, 88, 90, 122, 125, 160, 163, 169, 185, 251, 280, 306, 339, 348, 381, 415, 496, 539, 744], "q = (1/2, 0, 1/2)": [30, 63, 70, 97, 114, 135, 158, 174, 185, 194, 233, 234, 280, 316, 318, 337, 358, 445, 480, 668, 680], "q = (0, 0, 1)": [48, 48, 49, 49, 106, 106, 134, 134, 140, 152, 179, 233, 239, 240, 291, 292, 412, 445, 591, 674, 674]}, "dispersion_cm-1": {"(ζ, 0, 0)": {"ζ = 0": [0, 0, 0, 43, 43, 83, 158, 173, 185, 201, 217, 217, 234, 235, 235, 294, 427, 431, 495, 674, 704], "ζ = 1/4*": [51, 53, 62, 74, 114, 116, 133, 170, 193, 204, 217, 233, 242, 270, 286, 306, 387, 458, 478, 671, 694], "ζ = 1/2*": [16, 64, 70, 90, 134, 138, 153, 156, 192, 195, 234, 237, 279, 314, 318, 341, 354, 446, 479, 668, 680], "ζ = 7/12*": [-28, 64, 72, 87, 129, 148, 150, 159, 179, 188, 240, 240, 277, 302, 316, 347, 358, 438, 487, 668, 682], "ζ = 3/4*": [47, 61, 67, 74, 109, 134, 139, 149, 162, 176, 230, 240, 244, 272, 303, 321, 394, 428, 521, 672, 690], "ζ = 1": [48, 48, 49, 49, 106, 106, 134, 134, 140, 152, 179, 233, 239, 240, 291, 292, 412, 445, 591, 674, 674]}, "(ζ, ζ, 0)": {"ζ = 0": [0, 0, 0, 43, 43, 83, 158, 173, 185, 201, 217, 217, 234, 235, 235, 294, 427, 431, 495, 674, 704], "ζ = 1/8*": [45, 46, 53, 67, 75, 87, 147, 185, 200, 203, 205, 217, 249, 251, 255, 287, 405, 455, 486, 657, 714], "ζ = 1/4*": [48, 60, 78, 93, 102, 119, 120, 168, 190, 191, 206, 261, 268, 281, 285, 291, 388, 460, 477, 612, 733], "ζ = 3/8*": [-71, 40, 48, 98, 110, 122, 144, 153, 159, 175, 186, 256, 282, 300, 319, 332, 382, 429, 491, 562, 742], "ζ = 1/2": [-123, 25, 48, 88, 90, 122, 125, 160, 163, 169, 185, 251, 280, 306, 339, 348, 381, 415, 496, 539, 744]}, "(0, 0, ζ)": {"ζ = 0": [0, 0, 0, 43, 43, 82, 83, 159, 185, 185, 217, 217, 234, 235, 293, 294, 421, 431, 577, 674, 674], "ζ = 1/4*": [19, 19, 42, 44, 44, 84, 85, 159, 177, 177, 222, 222, 229, 235, 293, 294, 421, 431, 579, 674, 674], "ζ = 1/2*": [34, 35, 46, 46, 82, 89, 90, 157, 161, 161, 214, 231, 231, 234, 292, 293, 418, 436, 584, 674, 674], "ζ = 3/4*": [44, 45, 48, 48, 99, 99, 118, 144, 144, 155, 193, 233, 237, 237, 292, 292, 414, 442, 589, 674, 674], "ζ = 1": [48, 48, 49, 49, 106, 106, 134, 134, 140, 152, 179, 233, 239, 240, 291, 292, 412, 445, 591, 674, 674]}}, "density_of_states": {"bin_width_cm-1": 40, "percent_of_modes": [1, 10, 10, 12, 11, 8, 8, 8, 5, 4, 4, 2, 4, 1, 1, 1, 2, 2, 2], "percent_imaginary": 2.8}, "mean_frequency_cm-1": null, "zero_point_energy_meV_per_atom": null, "vibrational_entropy_J_per_K_mol_atoms": null, "isochoric_heat_capacity_J_per_K_mol_atoms": null}, "structure": {"cell": {"a": 3.885, "c": 12.712}, "sites": [["La", "4e", 0, 0, 0.3623], ["Co", "2a", 0, 0, 0], ["O", "4c", 0, 0.5, 0], ["O", "4e", 0, 0, 0.1811]], "relaxed_in": "r²SCAN+U (U = 2.3 eV on Co)", "starting_structure": "a calculated one from the Materials Project"}, "ground_state": {"method": "r²SCAN+U", "program": "our DFT code", "energy_above_hull_meV_per_atom": 26, "magnetic_order": "antiferromagnetic"}, "notes_on_the_results": {"notes": ["There are imaginary modes at 4 of the 8 wavevectors that were calculated. The lowest calculated mode is 123i cm⁻¹ at q = (1/2, 1/2, 0). It has 85% of its kinetic energy on O and 15% on La, and moves the atoms mostly perpendicular to c. O moves furthest. So the crystal would distort at 0 K, unless zero-point motion prevents it. Heat can make such a structure stable, which harmonic phonons can't show.", "The sums over the modes don't count as values, since they need every mode to be real. With every imaginary mode, which is 2.8% of all, taken as a real one of the same size, the sums over the zone give a mean frequency of 260 cm⁻¹, a zero-point energy of 48.3 meV per atom, and at 298 K an entropy of 28.0 and a heat capacity of 21.2 J/(K·mol of atoms).", "The forces are those of its calculated antiferromagnetic order at 0 K.", "The remaining notes are on the crystal's structure and ground state.", "Another structure of this formula, one from the Materials Project in space group Cmce, lies 13 meV per atom below the crystal."]}, "run_times": {"this_property": ["Our DFT code, r²SCAN+U single point, 52 runs (spin-polarised): from 30 s (14 atoms, 128 k-points) to 2.0 min (28 atoms, 64 k-points) on 16 vCPUs, summing to 57 min.", "Our DFT code, PBEsol+U single point, 5 runs (14 atoms, spin-polarised): from 8 s (36 k-points, light settings) to 23 s (200 k-points) on 4 vCPUs (AMD EPYC), summing to 63 s.", "Our DFT code, PBEsol+U search for the lowest filling of the orbitals, 2 runs (14 atoms, 3×3×3 k-mesh, spin-polarised, light settings): 7 to 26 s each on 4 vCPUs (AMD EPYC).", "Our DFT code, PBEsol+U relaxation (14 atoms, 75 k-points, spin-polarised, 6 steps): 11 s on 16 vCPUs (AMD EPYC).", "Our DFT code, PBEsol+U single point with band energies (14 atoms, 200 k-points, bands at 133 k-points, spin-polarised): 20 s on 16 vCPUs (AMD EPYC).", "Our DFT code, PBEsol+U single point with band energies (14 atoms, 200 k-points, bands at 21 k-points, spin-polarised): 29 s on 4 vCPUs (AMD EPYC).", "Our DFT code, PBEsol+U DFPT permittivity and Born charges with their ground state (14 atoms, 120 k-points, further k-points of its own for the field's response, spin-polarised): 59 s on 16 vCPUs (AMD EPYC).", "phonopy, phonon spectrum and thermal properties from given force constants (7 atoms): 2 s on 4 vCPUs (AMD EPYC).", "phonopy, phonon density of states from given force constants (7 atoms): 3 s on 4 vCPUs (AMD EPYC).", "phonopy, phonon dispersion from given force constants (7 atoms): 2 s on 4 vCPUs (AMD EPYC).", "Together these used 16 vCPU-hours."]}}